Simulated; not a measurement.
{"series": "Core levels of the products of the adsorption of the hydrides of Si, P, S and Cl on bare Rh(111)", "what_changes": "the element", "about": "These values are gathered from the members' own records, and the series may have further members that aren't given here. A pair of members is compared in the methods that have both. The methods disagree on it if two put it in opposite orders, each by more than any stated margin, and it's otherwise too close to tell if one is within that margin. Signs are counted likewise. A percentage is null where the mean size is within the margin. Agreement between methods doesn't show that they're right.", "quantities": [{"quantity": "shift of the named atom's line from the free molecule's, in eV", "methods_and_checks": ["Plane-wave PAW DFT in VASP 6.6.1, as the difference of total energies with and without a core hole, corrected on a surface for the hole's periodic images. Each functional takes the same structure, which r²SCAN+rVV10 in our DFT code relaxed, mostly from a learned potential's proposal. Each element's binding energies are tied to one measured line, so the functionals' agreement on their size shows little, and it's their changes between members that test them. The runs have a frozen core, and on our test molecules r²SCAN's 2p shifts of Al, Si, P and S were on average 6 to 7% larger than all-electron PySCF's, by up to 0.6 eV, and some metals' were off by as large a share or more. A small shift whose initial- and final-state parts nearly cancel can be off by a larger one. A member with unlike atoms of an element gives the sort that its note names. Unless the quantity names an element, that atom can be of another element from one member to the next, as the one that binds comes first. Outside metals each face has its own zero, its vacuum level, so a change of binding energy between faces includes that of their potentials, and spectra wouldn't show it as it stands. Members can differ in their site and coverage, and their own records have the known errors."], "members": [{"member": "SiH4", "note": "2p3/2 of Si in SiH, bonded to H, and to 3 Rh of the surface; counted from free SiH4's Si bonded to 4 H; its sort is unchecked against measurements", "r²SCAN": -2.87, "RPBE": -2.96, "PBEsol": -2.54}, {"member": "PH3", "note": "2p3/2 of P in HP, bonded to H, and to 3 Rh of the surface; counted from free PH3's P bonded to 3 H; its sort is unchecked against measurements", "r²SCAN": -2.62, "RPBE": -2.73, "PBEsol": -2.34}, {"member": "H2S", "note": "2p3/2 of S, bonded to 3 Rh of the surface; counted from free H2S's S bonded to 2 H", "r²SCAN": -3.43, "RPBE": -3.49, "PBEsol": -3.06}, {"member": "HCl", "note": "2p3/2 of Cl, bonded to 3 Rh of the surface; counted from free HCl's Cl bonded to H", "r²SCAN": -3.62, "RPBE": -3.69, "PBEsol": -3.33}], "agreement": {"margin": 0.1, "all methods": {"on_each_member's_sign": {"agree": 4, "disagree": 0}, "on_each_pair's_order": {"agree": 6, "disagree": 0}}, "RPBE against r²SCAN": {"on_each_member's_sign": {"agree": 4, "disagree": 0}, "on_each_pair's_order": {"agree": 6, "disagree": 0}, "mean_difference": -0.0825, "mean_absolute_difference_as_percent_of_the_mean_size": 2.6, "mean_absolute_difference_in_changes_between_members_as_percent_of_their_mean_size": 4.8}, "PBEsol against r²SCAN": {"on_each_member's_sign": {"agree": 4, "disagree": 0}, "on_each_pair's_order": {"agree": 6, "disagree": 0}, "mean_difference": 0.318, "mean_absolute_difference_as_percent_of_the_mean_size": 10.1, "mean_absolute_difference_in_changes_between_members_as_percent_of_their_mean_size": 8.7}}}, {"quantity": "shift from the substrate's own line, of a surface atom that the species has changed, in eV", "methods_and_checks": ["Plane-wave PAW DFT in VASP 6.6.1, as the difference of total energies with and without a core hole, corrected on a surface for the hole's periodic images. Each functional takes the same structure, which r²SCAN+rVV10 in our DFT code relaxed, mostly from a learned potential's proposal. Each element's binding energies are tied to one measured line, so the functionals' agreement on their size shows little, and it's their changes between members that test them. The runs have a frozen core, and on our test molecules r²SCAN's 2p shifts of Al, Si, P and S were on average 6 to 7% larger than all-electron PySCF's, by up to 0.6 eV, and some metals' were off by as large a share or more. A small shift whose initial- and final-state parts nearly cancel can be off by a larger one. A member with unlike atoms of an element gives the sort that its note names. Unless the quantity names an element, that atom can be of another element from one member to the next, as the one that binds comes first. Outside metals each face has its own zero, its vacuum level, so a change of binding energy between faces includes that of their potentials, and spectra wouldn't show it as it stands. Members can differ in their site and coverage, and their own records have the known errors."], "members": [{"member": "SiH4", "note": "3d5/2 of surface Rh bonded to H and 9 Rh, and to Si of the species; its sort is unchecked against measurements", "r²SCAN": -0.15, "RPBE": -0.18, "PBEsol": -0.21}, {"member": "PH3", "note": "3d5/2 of surface Rh bonded to H and 9 Rh, and to P of the species; its sort is unchecked against measurements", "r²SCAN": -0.04, "RPBE": -0.07, "PBEsol": -0.11}, {"member": "H2S", "note": "3d5/2 of surface Rh bonded to 9 Rh, and to S of the species", "r²SCAN": -0.07, "RPBE": -0.09, "PBEsol": -0.11}, {"member": "HCl", "note": "3d5/2 of surface Rh bonded to 9 Rh, and to Cl of the species", "r²SCAN": -0.34, "RPBE": -0.34, "PBEsol": -0.33}], "agreement": {"margin": 0.1, "all methods": {"on_each_member's_sign": {"agree": 2, "disagree": 0, "too_close_to_tell": 2}, "on_each_pair's_order": {"agree": 3, "disagree": 0, "too_close_to_tell": 3}}, "RPBE against r²SCAN": {"on_each_member's_sign": {"agree": 2, "disagree": 0, "too_close_to_tell": 2}, "on_each_pair's_order": {"agree": 4, "disagree": 0, "too_close_to_tell": 2}, "mean_difference": -0.02, "mean_absolute_difference_as_percent_of_the_mean_size": 13.3, "mean_absolute_difference_in_changes_between_members_as_percent_of_their_mean_size": 10.2}, "PBEsol against r²SCAN": {"on_each_member's_sign": {"agree": 2, "disagree": 0, "too_close_to_tell": 2}, "on_each_pair's_order": {"agree": 3, "disagree": 0, "too_close_to_tell": 3}, "mean_difference": -0.04, "mean_absolute_difference_as_percent_of_the_mean_size": 30.0, "mean_absolute_difference_in_changes_between_members_as_percent_of_their_mean_size": 26.5}}}]}